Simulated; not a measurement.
{"formula": "GaAl2P3", "space_group": "Cc", "property": "point defect", "of": {"defect": "P on Ga's site"}, "method": {"name": "HSE06 supercell at one k-point, with the atoms held where r²SCAN left them after a search in PBEsol, and corrected for its size", "program": "VASP 6.6.1, with our DFT code for the band gap and the permittivities, and pydefect 0.10.1 for the correction", "known_error": "This sort of defect wasn't checked systematically, but donors' levels deeper than 0.1 eV were 0.3 eV from measured ones on average, and anion vacancies' 0.5 eV."}, "notes": ["Only the nearest neighbours are listed, so longer bonds may be left out.", "The remaining notes are on the crystal's structure and ground state.", "The gap in r²SCAN is typically 20 to 30% too narrow, by our tests."], "caution": "Some of these results are doubtful; see the notes after them.", "values": {"host_band_gap_eV": 2.29, "stable_charges": [2, 1, 0], "transition_levels": [{"charges": "+2/+1", "above_valence_band_eV": 1.26, "below_conduction_band_eV": 1.03}, {"charges": "+1/0", "above_valence_band_eV": 1.35, "below_conduction_band_eV": 0.94}]}, "structure": {"cell": {"a": 6.702, "b": 11.606, "c": 6.701, "beta": 109.48}, "sites": [["Ga", "4a", 0, 0.083, 0], ["Al", "4a", 0.0002, 0.2499, 0.5001], ["Al", "4a", 0.4996, 0.0834, 0.5], ["P", "4a", 0.3749, 0.4168, 0.1252], ["P", "4a", 0.3752, 0.2503, 0.6251], ["P", "4a", 0.3749, 0.0834, 0.125]], "relaxed_in": "r²SCAN", "starting_structure": "a calculated one from the Alexandria database"}, "ground_state": {"method": "r²SCAN", "program": "our DFT code", "energy_above_hull_meV_per_atom": 3, "magnetic_order": "none"}, "notes_on_the_results": {"notes": ["Charges from +2 to −2 were calculated, in a supercell of 48 atoms whose images lie 10.2 Å apart. There, at one mean-value k-point, away from Γ, VASP relaxed 20 defect structures with PBEsol, and then, with r²SCAN, the best at each charge that the defect held. A relaxation stops, often at its first step in the second functional, once it is predicted to gain under 4 meV more in the first or 8 meV in the second, and that gain is counted. One that runs out of steps may have up to 50 meV left. The size correction (after Kumagai and Oba) uses a static permittivity of 10.1.", "VASP then ran HSE06 on five of the defect's structures and on the perfect cell, with the atoms held. Those are the states that were stable in r²SCAN or might become so, and the hybrid hasn't tested any other charge. The valence-band top is the perfect cell's highest level, moved by r²SCAN's step from its k-point to the true top, and the gap of 2.3 eV is HSE06's by our DFT code.", "As the Fermi level rises through the gap, the defect's charge goes from +2 to +1, then 0. (+2/+1) lies 1.26 eV above the valence-band top and 1.03 eV below the conduction-band bottom. (+1/0) lies 1.35 eV above the valence-band top and 0.94 eV below the conduction-band bottom. No negative state was found to be stable in the gap (though the crossing (0/−1) lies only 0.03 eV inside the conduction band).", "Counting from the valence-band top, the study from r²SCAN's energies, in the same gap, has (+2/+1) at 1.18 eV; (+1/0) at 1.44 eV; (0/−1) at 2.22 eV.", "At a charge of +2, it has 4 P at 2.25 Å, where Ga had 4 P at 2.37 Å. At a charge of +1, with one unpaired electron and 56% of the atoms' spin on two P, it has 4 P at 2.30 to 2.42 Å, where Ga had 4 P at 2.37 Å. At a charge of 0, it has 3 P at 2.23 Å, where Ga had 4 P at 2.37 Å (of which 1 P is now 3.48 Å away), and lies 1.2 Å off the site.", "The charge +1 is stable by only 0.05 eV, which is within this method's error, so it may not be stable at all."]}, "run_times": {"this_property": ["Our DFT code, r²SCAN single point (12 atoms, 36 k-points): 8 s on 4 vCPUs (AMD EPYC).", "Our DFT code, HSE06 single point with band energies (12 atoms, 36 k-points, bands at 2 k-points): 63 s on 16 vCPUs (AMD EPYC).", "Our DFT code, r²SCAN single point with band energies (12 atoms, 84 k-points, bands at 4 k-points): 11 s on 4 vCPUs (AMD EPYC).", "Our DFT code, r²SCAN DFPT Γ-point phonons, permittivity and Born charges with their ground state (12 atoms, 4×4×4 k-mesh, 6×6×6 k-mesh for the density and further k-points of its own for the field's response): 83 s on 16 vCPUs (AMD EPYC).", "pydefect, finite-size charge corrections, 23 runs: 1 to 3 s each on 4 vCPUs, summing to 51 s.", "Its runs, timed or not, include those on the perfect crystal, and the semilocal search for the defect's structures."]}}